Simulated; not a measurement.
{"formula": "MgNi4Ga8", "space_group": "I4/mmm", "property": "optical response and colour of a metal", "method": {"name": "r²SCAN", "program": "dft", "known_error": "In our tests on 21 metals, its reflectance near 633 nm missed the measured one by 4 percentage points in the median, but by 19 to 28 in copper, TiN and AuAl₂, and in an earlier test by 38 in VN."}, "notes": ["The spectrum is that of independent particles, without local fields or spin–orbit coupling. The free electrons' damping isn't calculated, but taken as 0.1 eV. The transitions between bands are smeared by 0.1 eV, and their lifetimes, which would smooth peaks and dips, are left out.", "A reflectance is a flat surface's at normal incidence, and the colour is that of its mirror reflection in daylight. They and ε are means over polarisations. The film is free-standing and has that mean ε, and the sunlight is AM1.5G. The sphere is far smaller than the wavelength, and a value for a range is a mean over photon energy. The dip is the lowest clear local minimum from 390 to 750 nm, and its place is only rough.", "The lowest plasmon is taken as the first energy at which ε₁ rises through zero with an ε₂ under 2, or under 5 if that zero is sharp. The strongest peak of energy loss can lie far higher. Over 8 eV ε₁ often grazes zero, so the plasmon can be many eV wide, and another zero could have counted. Its energy hasn't been tested against measurement."], "structure": {"cell": {"a": 8.381, "c": 5.155}, "sites": [["Mg", "2a", 0, 0, 0], ["Ni", "8f", 0.25, 0.25, 0.25], ["Ga", "8i", 0.337, 0, 0], ["Ga", "8j", 0.2755, 0.5, 0]], "relaxed_in": "r²SCAN", "starting_structure": "a guess, made by putting other elements into a known structure and scaling its cell"}, "values": {"unscreened_plasma_energy_of_free_electrons_eV": 4.71, "least_unscreened_plasma_energy_over_polarisations_eV": 4.02, "polarisation_of_plasmon_and_onset": "across c", "lowest_plasmon_eV": 15.33, "interband_onset_eV": null, "reflectance_percent": {"450 nm": 54, "550 nm": 54, "633 nm": 59, "650 nm": 60}, "permittivity_at_633_nm": {"ε1": -4.8, "ε2": 19}, "dip_in_reflectance": {"wavelength_nm": 400, "reflectance_percent": 49}, "interband_ε2": {"0.5 eV": 64, "0.75 eV": 71, "1 eV": 48, "1.25 eV": 35, "1.5 eV": 29, "2 eV": 18, "3 eV": 14, "5 eV": 11}, "plasmonic_quality_−ε1/ε2_at_633_nm": 0.25, "colour_CIELAB": {"L*": 79, "a*": 2, "b*": 2, "C*": 3}, "sunlight_absorbed_by_an_opaque_piece_percent": 37, "daylight_through_a_10_nm_film_percent": 24, "width_of_hyperbolic_range_eV": 0.0, "absorption_of_a_small_sphere_in_water_um2_per_um3": {"400 to 700 nm": 14, "700 to 1350 nm": 4.2}, "mean_interband_ε2_from_800_to_2500_nm": 49}, "ground_state": {"method": "r²SCAN", "program": "dft", "energy_above_hull_meV_per_atom": 90, "magnetic_order": "none"}, "notes_on_the_results": {"notes": ["The free electrons' plasma energy is 4.71 eV (5.0 across c and 4.0 along c). The plasmon is given for light polarised across c, where the crystal conducts best. With the transitions between bands, the lowest plasmon lies at 15.33 eV, where that polarisation's ε₁ rises through zero and ε₂, with the free electrons' part, is 0.44.", "For light polarised across c, the ε₂ of the transitions between bands is already over 1 at 0.3 eV, the lowest energy that is looked at, so no onset is given. A clear window, in which it stays under 1 just above the plasmon, is looked for only where the plasmon lies under 5 eV.", "At 633 nm, by axis, ε is −8.7 + 19i across c and 3.2 + 18i along c. Depending on the polarisation, it reflects 63% across c and 49% along c, a contrast of 14 points.", "The absorption of a small sphere of it in water has no strong, clear peak between 0.5 and 5 eV, but rises to 45 μm² per μm³ by 5 eV. The sphere's plasmon needs ε₁ near −3.5 and a small ε₂.", "From 1.84 eV to 3.86 eV, ε₁ is negative for one polarisation and positive for another, and that is the widest of several such stretches. But to count as hyperbolic it has to be larger in size than ε₂ in both, and no such range is 0.05 eV wide. Within that stretch it comes nearest at 2.84 eV, where ε is −4.6 + 15i across c and 4.4 + 15i along c."]}, "run_times": {"this_property": ["r²SCAN single point with independent-particle optics (13 atoms, 320 k-points, 80-point k-mesh for the optics, 172 bands, k·p interpolation between the k-points): 72 s on 4 vCPUs (AMD EPYC)."]}}